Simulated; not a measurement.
{"formula": "SrIn2Ga2", "space_group": "I4/mmm", "property": "optical response and colour of a metal", "method": {"name": "r²SCAN", "program": "dft", "known_error": "In our tests on 21 metals, its reflectance near 633 nm missed the measured one by 4 percentage points in the median, but by 19 to 28 in copper, TiN and AuAl₂, and in an earlier test by 38 in VN."}, "notes": ["The spectrum is that of independent particles, without local fields or spin–orbit coupling. The free electrons' damping isn't calculated, but taken as 0.1 eV. The transitions between bands are smeared by 0.1 eV, and their lifetimes, which would smooth peaks and dips, are left out.", "A reflectance is a flat surface's at normal incidence, and the colour is that of its mirror reflection in daylight. They and ε are means over polarisations. The film is free-standing and has that mean ε, and the sunlight is AM1.5G. The sphere is far smaller than the wavelength, and a value for a range is a mean over photon energy. The dip is the lowest clear local minimum from 390 to 750 nm, and its place is only rough.", "The lowest plasmon is taken as the first energy at which ε₁ rises through zero with an ε₂ under 2, or under 5 if that zero is sharp. The strongest peak of energy loss can lie far higher. Over 8 eV ε₁ often grazes zero, so the plasmon can be many eV wide, and another zero could have counted. Its energy hasn't been tested against measurement."], "caution": "The crystal's structure or ground state is in some doubt; see the notes after the results.", "values": {"unscreened_plasma_energy_of_free_electrons_eV": 5.14, "least_unscreened_plasma_energy_over_polarisations_eV": 3.49, "polarisation_of_plasmon_and_onset": "across c", "lowest_plasmon_eV": 11.67, "interband_onset_eV": null, "reflectance_percent": {"450 nm": 61, "550 nm": 54, "633 nm": 58, "650 nm": 60}, "permittivity_at_633_nm": {"ε1": -2.4, "ε2": 21}, "dip_in_reflectance": {"wavelength_nm": 550, "reflectance_percent": 54}, "interband_ε2": {"0.5 eV": 52, "0.75 eV": 37, "1 eV": 17, "1.25 eV": 20, "1.5 eV": 25, "2 eV": 20, "3 eV": 21, "5 eV": 4.4}, "plasmonic_quality_−ε1/ε2_at_633_nm": 0.12, "colour_CIELAB": {"L*": 79, "a*": 4, "b*": -5, "C*": 7}, "sunlight_absorbed_by_an_opaque_piece_percent": 36, "daylight_through_a_10_nm_film_percent": 21, "width_of_hyperbolic_range_eV": 0.3, "absorption_of_a_small_sphere_in_water_um2_per_um3": {"400 to 700 nm": 12, "700 to 1350 nm": 4.4}, "mean_interband_ε2_from_800_to_2500_nm": 28}, "structure": {"cell": {"a": 4.718, "c": 11.45}, "sites": [["Sr", "2a", 0, 0, 0], ["In", "4e", 0, 0, 0.3774], ["Ga", "4d", 0, 0.5, 0.25]], "relaxed_in": "r²SCAN", "starting_structure": "a calculated one from the Alexandria database"}, "ground_state": {"method": "r²SCAN", "program": "dft", "energy_above_hull_meV_per_atom": 57, "magnetic_order": "none"}, "notes_on_the_results": {"notes": ["The free electrons' plasma energy is 5.14 eV (5.8 across c and 3.5 along c). The plasmon is given for light polarised across c, where the crystal conducts best. With the transitions between bands, the lowest plasmon lies at 11.67 eV, where that polarisation's ε₁ rises through zero and ε₂, with the free electrons' part, is 0.18.", "Up to 8 eV, the mean ε₂ of the transitions between bands has local peaks of 25 at 1.6 eV and 25 at 2.7 eV. For light polarised across c, the ε₂ of the transitions between bands is already over 1 at 0.3 eV, the lowest energy that is looked at, so no onset is given. A clear window, in which it stays under 1 just above the plasmon, is looked for only where the plasmon lies under 5 eV.", "At 633 nm, by axis, ε is −5.9 + 17i across c and 4.7 + 29i along c.", "The absorption of a small sphere of it in water has no strong, clear peak between 0.5 and 5 eV, but rises to 105 μm² per μm³ by 5 eV. The sphere's plasmon needs ε₁ near −3.5 and a small ε₂.", "From 0.90 eV to 1.20 eV the crystal is hyperbolic: ε₁ is negative for one polarisation and positive for another, and in both larger in size than ε₂. The loss matters least at 0.98 eV, where ε is −42 + 26i across c and 16 + 9.7i along c. Its lower end is set by the positive ε₁, and just beyond it ε is 9.6 + 10i along c. Its upper end is set by the negative ε₁, and just beyond it ε is −19 + 20i across c.", "The remaining notes are on the crystal's structure and ground state.", "Another structure of this formula, one built by analogy with a form of SrGa₂Al₂, in space group I4/mmm too but with its atoms arranged differently, lies 53 meV per atom below the crystal."]}, "run_times": {"this_property": ["r²SCAN single point with independent-particle optics (5 atoms, 512 k-points, 73 bands, k·p interpolation between the k-points): 55 s on 4 vCPUs (AMD EPYC)."]}}